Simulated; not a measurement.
{"title": "A matched pair for the selective deposition of Si₃N₄: SiH₂I₂, with no inhibitor, on H-terminated Si and on SiO₂", "precursor": "SiH₂I₂ [diiodosilane]", "series": ["Selective deposition: each precursor, with no inhibitor, on two surfaces. The first is Si(100)-(2×1), with one H on each dimer atom, and the second is amorphous SiO₂ with 4.1 OH per nm²"], "method": "Plane-wave PAW DFT, on periodic slabs. Learned potentials quenched any glass and proposed the poses and paths, and r²SCAN+rVV10 refined the lowest, so it gives the structures, bond lengths and charges. The other functionals' energies are single points on those structures, with hybrids only where the slab has a gap. A lower pose or path may exist, and only a few sorts of first reaction were searched.", "known_errors": "Such calculations failed our test of whether they predict a measured selectivity. A kinetic rule, which we fixed beforehand, turned their energies into a call of growth on one surface, on the other, or with no selectivity. It was right for 22 of 50 published cases (44%), where always saying “no selectivity” is right for 25. Of the 25 selective cases it got 6 and had 3 backwards, and it called 9 of the other 25 selective. Where all the functionals agreed it was right for 19 of 38. On 24 further cases it got 11, as does that same guess. This tests the slabs, the energies and that rule together, and says nothing of any one energy's accuracy. The simpler comparisons of rates that are given here weren't tested themselves, and neither they nor the methods' agreement should be read as a forecast of whether or where a film grows. Each surface is one small, ideal patch, which is taken to stay as it is. A rate is that of the most reactive site that was found, however scarce, so a face with few such sites can seem as reactive as one with many. Steps, grain boundaries, dirt, later reactions, the precursor's decomposition in the gas and the growth of nuclei are left out, so a ratio of first steps' rates isn't a film's selectivity. This method's transition states missed our check against measurements: r²SCAN+rVV10 put 18 of 19, mostly of small molecules on silicon and metals, lower against the gas than experiments do, and was off by 0.38 eV on average (76% of their mean size, or 3.7 decades in a rate at 250 °C), and rev-vdW-DF2 by 0.30 eV (59%). A second check judged r²SCAN+rVV10's mean errors by pass marks that we fixed beforehand. Its measurements are mostly of small molecules, and its desorptions mostly of weakly bound ones, near 200 K. The 55 free-energy barriers to desorption from metals were 22% off, mostly too high, which passes, but is no better than guessing one value for all (rev-vdW-DF2 was 30% off, mostly too low, and misses). Without Au and Ag r²SCAN+rVV10's error is 32%, which would miss. The 31 on bare oxides and graphite were 18% off, which passes (rev-vdW-DF2 was 29% off, and misses). The 20 prefactors of desorption were 1.5 decades off, mostly too high, which only just passes, but is no better than guessing one value for all. The 16 free-energy barriers to a first reaction on metals were 26% off, mostly too low, which misses (rev-vdW-DF2 was 26% off, mostly too low, and misses). The 14 free-energy barriers to a layer's decomposition on metals were 51% off, mostly too high, which misses, and is no better than guessing one value for all (rev-vdW-DF2 was 50% off, and misses). The worst was four times too high, in a perfect layer that left its fragments no free site, and 3 more layers gave no value. The 10 chances that a precursor reacts at a collision were 4.2 decades off, too high in 8, which misses, and is no better than guessing one value for all (rev-vdW-DF2 was 4.0 decades off, too high in 8, and misses). About half of those references are our estimates from the dose that saturates a face, whereas the calculation is for its best site. The 12 chances that H₂ or CH₄ reacts at a collision with a metal were 1.6 decades off, too high in 12, which passes (rev-vdW-DF2 was 1.0 decades off, too high in 10, and passes). The 43 full layers' densities were 27% off, which misses. On metals the outcome was right for 42 of 43 molecules that react on heating, and 18 of 27 that leave whole, which misses. Another 5 of its slowest cases hadn't ended. No rate was checked for a precursor of Mo, Ru or Hf, on a native oxide, or for any precursor on a layer. Our H-terminated Si(100) is taken to keep all its H, but a dimer's loss of H₂ costs only 2.2 eV on average in r²SCAN+rVV10. So a hot face has some bare dimers, whose reactions are left out, and can outweigh those that are given. The SiO₂ slab isn't in its lowest form. The values here count from the slab as it was prepared, unless they say otherwise.", "definitions": "Energies are electronic ones, in eV, with no zero-point term. A binding energy, a top and a reaction energy count from the surface and the molecule apart, and are negative where they lie lower. A reaction's top is its highest saddle, or what stands in for one, and its products may lie higher still. Its barrier is that top above the whole molecule's bound state, as it's given. No barrier was searched between that state and the gas or a path's start, so the desorption barrier is taken as the binding's size. A reaction's values are those of the site where its path was followed, and its product may lie lower at another. A table of the fastest reaction's rates takes each method's own fastest at each temperature. A star marks what is bound to the surface, and ·H a molecule or ligand that has taken up a hydrogen.", "rates": {"about": "Rates are by transition-state theory, from each named method's energies on r²SCAN+rVV10's structures, with a value for each temperature. The spread is the range of the methods' logarithms. rev-vdW-DF2 and optB88-vdW are close kin, so their agreement shows little. Gases are ideal, with their translation, rigid rotation, symmetry number and spin. Calculated vibrations are r²SCAN+rVV10's harmonic ones, of the whole molecule and of the surface's light atoms that it engages. A small imaginary one counts as real, and any under 50 cm⁻¹ is raised to that. Estimated vibrations come from a rule of ours, which turns a gas's rigid motions into soft vibrations and is fitted to calculated ones, so their prefactors are only typical ones. On 919 calculated states, most of them outside that fit, it misses the free energy's thermal part by 12% on average (about 13-fold in a rate at 280 °C), and by far more with bulky ligands, so it's shifted to match a like calculated state where there is one. Every site is taken to cover 0.2 nm², to match the calculated one, to ignore its neighbours and to trap each molecule that strikes it while it's empty. Desorption follows from that by detailed balance. “At once” marks a constant over kT/h, about 10¹³ s⁻¹, where this theory fails and no spread is given. A reaction's rate is how fast an unreacted site is converted for good, if that were its only reaction. A product can fall back until its by-product leaves, or until a further step uses it up, which is assumed to take a second. Only the time that a site spends unreacted is counted, so a rate can exceed that step's. The rate includes the wait for a molecule, so it can't exceed the collisions, and methods that all reach that limit may still differ on the barrier. Tunnelling, other conformers and a weakly bound molecule's free gliding are left out, so the spread isn't the whole error. These are single steps on an ideal face, and not rates of growth.", "celsius": [250, 400, 550], "pressures_Pa": {"precursor": 10}}, "surfaces": {"H-terminated Si": {"is": "Si(100)-(2×1), with one H on each dimer atom", "note": "This is the flat monohydride, whereas a wafer that was last cleaned in HF is rougher and richer in H.", "slab's_band_edges_from_the_vacuum_eV": {"r²SCAN+rVV10": {"highest_filled": -5.24, "lowest_empty": -3.56}, "HSE06-D3(BJ)": {"highest_filled": -5.49, "lowest_empty": -3.37}}}, "SiO₂": {"is": "amorphous SiO₂ with 4.1 OH per nm²", "note": "This is one patch of 1.5 nm² of one glass, whose sites differ from each other and from other patches'. It has strained small rings, and hollows about 5 Å deep.", "slab's_band_edges_from_the_vacuum_eV": {"r²SCAN+rVV10": {"highest_filled": -8.15, "lowest_empty": -1.93}, "HSE06-D3(BJ)": {"highest_filled": -9.09, "lowest_empty": -1.75}}}}, "precursor_on_the_clean_surfaces": {"H-terminated Si": {"cell": "1.18 nm², 80 atoms before the gas, 2×2 k-points and 510 eV", "whole_molecule": {"held_by": "no bond or hydrogen bond, going by distances", "shortest_distances_Å": {"its Si to the face's H": 2.77}, "binding_energy_eV": {"r²SCAN+rVV10": -0.37, "rev-vdW-DF2": -0.38, "optB88-vdW": -0.51, "HSE06-D3(BJ)": -0.62, "ωB97M-V": -0.5, "spread": "0.25 eV (68%)"}, "vibrations": "calculated", "desorption": {"log10_rate_constant_per_second": {"r²SCAN+rVV10": ["at once", "at once", "at once"], "rev-vdW-DF2": ["at once", "at once", "at once"], "optB88-vdW": ["at once", "at once", "at once"], "HSE06-D3(BJ)": [12.0, 13.1, "at once"], "ωB97M-V": ["at once", "at once", "at once"]}}}, "fastest_reaction_by_r²SCAN+rVV10_at_400_C": {"equation": "Si–H* + SiH₂I₂ → Si–I* + SiH₃I", "sort": "a swap of its I for the hydrogen of the face's Si–H", "lengths_at_its_top_Å": {"Si–H, parting": 1.74, "Si–I, forming": 3.32, "Si–H, forming": 1.57}, "barrier_eV": {"r²SCAN+rVV10": 1.42, "rev-vdW-DF2": 1.31, "optB88-vdW": 1.34, "HSE06-D3(BJ)": 1.36, "ωB97M-V": 1.56, "spread": "0.25 eV (18%)"}, "top_eV": {"r²SCAN+rVV10": 1.05, "rev-vdW-DF2": 0.93, "optB88-vdW": 0.84, "HSE06-D3(BJ)": 0.74, "ωB97M-V": 1.06, "spread": "0.32 eV (30%)"}, "desorption_barrier_of_the_by_product_eV": {"r²SCAN+rVV10": 0.26, "rev-vdW-DF2": 0.25, "optB88-vdW": 0.34, "HSE06-D3(BJ)": 0.39, "ωB97M-V": 0.33, "spread": "0.14 eV (54%)"}, "vibrations": "calculated", "log10_prefactor_per_second_at_400_C": 13.1}, "log10_rate_of_the_fastest_reaction_per_site_per_second": {"r²SCAN+rVV10": [-10.6, -8.2, -6.6], "rev-vdW-DF2": [-9.5, -7.3, -5.9], "optB88-vdW": [-8.6, -6.6, -5.3], "HSE06-D3(BJ)": [-7.7, -5.9, -4.8], "ωB97M-V": [-10.7, -8.3, -6.7], "spread": [3.0, 2.4, 1.9]}, "other_reactions": [{"equation": "Si–H* + SiH₂I₂ → Si–SiH₂I* + HI", "doubts": ["Some of these results are doubtful; see the notes after them."], "r²SCAN+rVV10": {"top_eV": 1.21}, "notes_on_the_results": {"doubts": ["Its saddle is very loose, or another motion's.", "Its path passes through a neutral SiH₃I with no bond to the face, and then climbs 1.71 eV. That molecule may desorb first, so this rate is an upper limit."]}}, {"equation": "SiH₂I₂ → SiH₂I* + I*, opening one of the face's Si–Si bonds", "r²SCAN+rVV10": {"top_eV": 1.53, "reaction_energy_eV": -0.3}}]}, "SiO₂": {"cell": "1.45 nm², 101 atoms before the gas, 1×1 k-points and 540 eV", "whole_molecule": {"held_by": "1 hydrogen bond between its I and the face's H", "shortest_distances_Å": {"its I to the face's H": 2.62}, "bader_charge_of_the_bound_molecule_e": 0.09, "binding_energy_eV": {"r²SCAN+rVV10": -0.7, "rev-vdW-DF2": -0.68, "optB88-vdW": -0.9, "HSE06-D3(BJ)": -0.96, "ωB97M-V": -0.75, "spread": "0.28 eV (40%)"}, "vibrations": "calculated", "desorption": {"log10_prefactor_per_second_at_400_C": 16.4, "log10_rate_constant_per_second": {"r²SCAN+rVV10": [11.1, 12.3, 13.0], "rev-vdW-DF2": [11.3, 12.4, 13.1], "optB88-vdW": [9.1, 10.8, 11.8], "HSE06-D3(BJ)": [8.5, 10.3, 11.4], "ωB97M-V": [10.6, 11.9, 12.7], "spread": [2.8, 2.1, 1.7]}}}, "fastest_reaction_by_r²SCAN+rVV10_at_400_C": {"equation": "O–H* + SiH₂I₂ → O–SiH₂I* + HI", "sort": "exchange of its I with the face's O–H", "lengths_at_its_top_Å": {"O–H, parting": 0.98, "Si–I, parting": 2.71, "H–I, forming": 2.99, "Si–O, forming": 1.88}, "barrier_eV": {"r²SCAN+rVV10": 0.87, "rev-vdW-DF2": 0.93, "optB88-vdW": 1.04, "HSE06-D3(BJ)": 1.05, "ωB97M-V": 0.98, "spread": "0.18 eV (21%)"}, "top_eV": {"r²SCAN+rVV10": 0.17, "rev-vdW-DF2": 0.25, "optB88-vdW": 0.14, "HSE06-D3(BJ)": 0.09, "ωB97M-V": 0.23, "spread": "0.16 eV (94%)"}, "desorption_barrier_of_the_by_product_eV": {"r²SCAN+rVV10": 0.25, "rev-vdW-DF2": 0.21, "optB88-vdW": 0.27, "HSE06-D3(BJ)": 0.3, "ωB97M-V": 0.18, "spread": "0.12 eV (48%)"}, "vibrations": "calculated", "log10_prefactor_per_second_at_400_C": 11.6}, "log10_rate_of_the_fastest_reaction_per_site_per_second": {"r²SCAN+rVV10": [-3.3, -2.8, -2.4], "rev-vdW-DF2": [-4.0, -3.4, -2.9], "optB88-vdW": [-3.0, -2.5, -2.2], "HSE06-D3(BJ)": [-2.5, -2.2, -1.9], "ωB97M-V": [-3.8, -3.2, -2.8], "spread": [1.5, 1.2, 1.0]}, "other_reactions": [{"equation": "O–H* + SiH₂I₂ → O–SiHI₂* + H₂", "r²SCAN+rVV10": {"top_eV": 0.62}}]}}, "comparison": {"about": "These are calculated steps on ideal slabs, and no forecast of whether or where a film grows, even where the methods agree. A rule that we built on such steps called 22 of 50 published cases of selective deposition rightly (44%), where always saying “no selectivity” gets 25. What follows comes from the same states as the rates above. The precursor's uptake is how often an empty site gains it for at least a second. Where the bound molecule stays that long, every collision is assumed to count, less any that a calculated saddle before that state turns back. Otherwise it's the collisions times the chance of its likeliest reaction that leaves its central atom there. It has a range where a product can fall back or carry that atom off, or where the whole molecule, if it ignored its neighbours, would fill most sites but leaves within a second, as the further step that uses that state up takes a second or no time. Where r²SCAN+rVV10 has a by-product leave within that second, its calculated exit is the further step, and gives no range.", "log10_of_the_precursor's_uptake_on_H-terminated Si_over_that_on_SiO₂": {"r²SCAN+rVV10": ["-9.2 to -7.4", "-6.9 to -5.5", "-5.5 to -4.2"], "rev-vdW-DF2": ["-7.2 to -5.4", "-5.3 to -3.9", "-4.2 to -3.0"], "optB88-vdW": ["-7.6 to -5.6", "-5.7 to -4.1", "-4.4 to -3.1"], "HSE06-D3(BJ)": ["-7.1 to -5.2", "-5.3 to -3.8", "-4.1 to -2.8"], "ωB97M-V": ["-8.4 to -6.9", "-6.3 to -5.1", "-4.9 to -3.9"], "spread": [2.2, 1.7, 1.4]}, "at_400_C": "By r²SCAN+rVV10, on H-terminated Si the precursor is taken up by reacting (Si–H* + SiH₂I₂ → Si–SiH₂I* + HI), at about 10^-10 s⁻¹, or at about 10^-8 s⁻¹ if the product of another path (Si–H* + SiH₂I₂ → Si–I* + SiH₃I), which can fall back or desorb, is used up at once. On H-terminated Si part of that reaction's way has no calculated top, so the rate may be too high. On H-terminated Si that reaction may have an easier way than the one that is given, so the rate may be too low. On H-terminated Si every H is taken to stay, but some may leave as H₂ at this temperature, and the uptake at the freed atoms, which is left out, could be far faster and so overturn any lead of the other face's. On SiO₂ the precursor is taken up by reacting (O–H* + SiH₂I₂ → O–SiH₂I* + HI), at about 10^-3 s⁻¹. Its calculated uptake is at least tenfold faster on SiO₂ by all 5 methods."}, "run_times": {"about": "Measured hours of all the calculations that this pair draws on, most of which other records share. A card is a GPU.", "programs": ["dft", "dft", "PET-MAD-S 1.6.0", "simple-dftd3 1.7"], "r²SCAN+rVV10": {"core_hours": 122.94}, "rev-vdW-DF2": {"core_hours": 10.44}, "optB88-vdW": {"core_hours": 10.25}, "HSE06-D3(BJ)": {"core_hours": 42.69, "card_hours": 0.01}, "ωB97M-V": {"core_hours": 162.06, "card_hours": 0.02}, "searches, and other runs": {"core_hours": 130.54, "card_hours": 0.19}}}